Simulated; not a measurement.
{"formula": "K2CaZn2Se4", "space_group": "C2/m", "property": "effective masses", "method": {"name": "r²SCAN+rVV10 without spin–orbit coupling or phonons, as the bare bands' conductivity masses, averaged over each edge's carriers at 300 K", "program": "The DFT code and BoltzTraP2 26.3.1", "known_error": "In our tests against HSE06 with spin–orbit coupling, r²SCAN's mean masses were 8% off for the electrons of 12 semiconductors and 13% off for the holes of nine, which were mostly too light."}, "notes": ["A carrier's mass is the harmonic mean over directions.", "The distance to the next band is the least at one k-point, among the states within 0.1 eV of the edge.", "Coordinates of k are in the reciprocal axes of the conventional cell.", "The remaining notes are on the crystal's structure and ground state.", "The gap in r²SCAN+rVV10 is typically 20 to 30% too narrow, by our tests."], "caution": "Some of these results are doubtful; see the notes after them.", "values": {"electron_mass_mₑ": 0.26, "electron_masses_by_direction_mₑ": {"along b": 0.21, "at 5° from a": 0.28, "at 5° from the normal to the ab plane": 0.29}, "electron_density_of_states_mass_mₑ": 0.25, "effective_density_of_conduction_states_at_300_K_per_cm3": 3.2e+18, "conduction_bottom_at": "Γ", "distance_to_the_next_conduction_band_eV": 0.47, "hole_mass_mₑ": 0.86, "hole_masses_by_direction_mₑ": {"along b": 0.34, "at 6° from c": 2.2, "at 6° from the normal to the bc plane": 11}, "hole_density_of_states_mass_mₑ": 2.0, "effective_density_of_valence_states_at_300_K_per_cm3": 7e+19, "valence_top_at": "zone-boundary point k = (1, 0, −0.5)", "distance_to_the_next_valence_band_eV": 0.05}, "structure": {"cell": {"a": 15.613, "b": 4.091, "c": 7.838, "beta": 109.88}, "sites": [["K", "4i", 0.1246, 0, 0.5461], ["Ca", "2a", 0, 0, 0], ["Zn", "4i", 0.3283, 0, 0.0226], ["Se", "4i", 0.2082, 0, 0.1784], ["Se", "4i", 0.4775, 0, 0.243]], "relaxed_in": "r²SCAN+rVV10", "starting_structure": "a calculated one from the Alexandria database"}, "ground_state": {"method": "r²SCAN+rVV10", "program": "dft", "energy_above_hull_meV_per_atom": 4, "magnetic_order": "none"}, "notes_on_the_results": {"notes": ["With spin–orbit coupling the valence top is at Γ, so the holes' masses may differ from these."]}, "run_times": {"this_property": ["r²SCAN+rVV10 single point with band energies, 5 runs (9 atoms, 48 k-points): from 8 s (bands at 255 k-points) to 14 s (bands at 320 k-points) on 16 vCPUs, summing to 52 s.", "BoltzTraP2, band interpolation and Boltzmann transport (9 atoms, 4 bands, 575 irreducible k-points): 7 s on 4 vCPUs (AMD EPYC).", "Together these used 14 vCPU-minutes."]}}